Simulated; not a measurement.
{"formula": "CoSnSe3", "space_group": "P2_1/m", "property": "plasma frequency and Fermi velocity", "method": {"name": "r²SCAN+rVV10", "program": "The DFT code and BoltzTraP2 26.3.1", "known_error": "In our tests on 28 metals, its plasma frequencies missed the measured ones by 13% in the median and were mostly too high, most of all in the magnets Fe and FeSn, at 1.7 and 2.6 times the measured."}, "notes": ["BoltzTraP2 interpolated the bands from 260 irreducible k-points. The sums over the Fermi surface are at 300 K, without spin–orbit coupling. The plasma frequency is Drude's, unscreened. All electrons are taken to have one mean free path λ, which isn't calculated. Correlations that make electrons heavier are left out."], "structure": {"cell": {"a": 6.55, "b": 3.674, "c": 8.944, "beta": 90.95}, "sites": [["Co", "2e", 0.0785, 0.25, 0.1691], ["Sn", "2e", 0.4196, 0.25, 0.7991], ["Se", "2e", 0.0487, 0.25, 0.6827], ["Se", "2e", 0.3692, 0.25, 0.3407], ["Se", "2e", 0.8004, 0.25, 0.9859]], "relaxed_in": "r²SCAN+rVV10", "starting_structure": "a calculated one from the Alexandria database"}, "values": {"plasma_frequency_eV": 1.8, "rms_fermi_velocity_1e5_m_per_s": 3.05, "resistivity_times_mean_free_path_1e-16_ohm_m2": 49.9, "lowest_plasma_frequency_eV": 1.08, "highest_plasma_frequency_eV": 2.6, "resistivity_times_mean_free_path_along_best_axis_1e-16_ohm_m2": 24.7, "resistivity_times_mean_free_path_along_worst_axis_1e-16_ohm_m2": 125}, "ground_state": {"method": "r²SCAN+rVV10", "program": "dft", "energy_above_hull_meV_per_atom": 90, "magnetic_order": "none"}, "notes_on_the_results": {"notes": ["The plasma frequency is 2.60 eV along b, 1.33 at 20° from c and 1.08 at 20° from the normal to the bc plane, with a root mean square of 1.80. On their own k-mesh, these sums have 0.29 states per eV and atom at the Fermi level.", "The resistivity times λ is 24.7 × 10⁻¹⁶ Ω m² along b, 86.4 at 8° from c and 125 at 8° from the normal to the bc plane, with a harmonic mean of 49.9."]}, "run_times": {"this_property": ["r²SCAN+rVV10 single point with band energies, 3 runs (10 atoms, 216 k-points): from 7 s (bands at 104 k-points) to 19 s (bands at 320 k-points) on 16 vCPUs, summing to 39 s.", "BoltzTraP2, band interpolation and Boltzmann transport, 2 runs (10 atoms, 3 bands): 2 s (104 irreducible k-points) and 3 s (260 irreducible k-points) on 4 vCPUs (AMD EPYC).", "Together these used 11 vCPU-minutes."]}}